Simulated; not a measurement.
{"material": "amorphous SiO₂/largely crystalline HfO₂ with an oxide layer of 75% Tb and 25% Sc", "family": "dipole layers between amorphous silica and largely crystalline hafnia", "design": {"dopant": "Sc", "codopant": "Tb", "share": 75}, "added_cations_1e14_per_cm2": {"Sc": 1.81, "Tb": 5.44}, "method": "Learned potentials made this structure. NEP89 quenched the two films, and PET-MAD relaxed them, and then, with every mass set to 25 u, melted the middle of the stack at 5000 K, held it at 3200 K for 4.5 ps, cooled it to 1400 K in 9 ps and then to 100 K, and relaxed it. r²SCAN in our DFT code at 500 eV (PAW, Γ point, dipole correction) then relaxed it for up to 12 steps, towards 0.12 eV/Å. Atoms tagged 0 stayed where the potentials put them, and those tagged 2 moved as one body. The undoped stacks' and crystalline oxides' values were calculated beforehand in our DFT code, with the same PAW files. A threshold shift is the vacuum step of a blank, which is the same stack with a layer of HfO₂, less this stack's. The learned potential is poor for open 4f shells, so it melted Y in place of Tb, and only the DFT relaxation tells the two apart. There Tb is trivalent, with its 4f electrons held in the core, so their levels are left out of the gap.", "check_against_measurements": "This method missed its check: for six elements, differences between mean shifts were 0.32 V off, where 0.25 was allowed and predicting no change gives 0.44. That supports a large change's direction, and not its size. The other quantities are unchecked. Measured with Sc alone, in other stacks: −0.05 V for a whole film of its oxide, with fixed charge taken out (Adachi et al., ECS Transactions 11(4), 157, 2007). No measured shift was compared for Tb.", "limits": "There is no silicon channel, gate metal or fixed charge, and the layer was put at the interface by hand. The potentials have no explicit long-range electrostatics. PET-MAD's energies favour large dipoles more than r²SCAN's do, so it probably exaggerates differences between layers. The slab's free faces can set its gap. The melt's height is fixed by an assumed volume for each oxide, which the added thickness mostly repeats.", "note": "This is one small glass. Its step scatters from glass to glass by 0.6 to 1.2 V, depending on the layer, so only the mean of many is a prediction. A state's shares are as our DFT code divides it among the atoms, and another division would give other shares.", "caution": "Some of these results are doubtful; see the notes after them.", "zero_of_the_shifts": "The blank only adds HfO₂ to HfO₂, which should shift nothing, yet its vacuum step lies 0.26 ± 0.05 V from that of the stack with no layer, for an unknown cause. So the zero of these shifts is unsure by about that much, and those from the blank were mostly more negative than the measured ones. This layer's mean shift is negative from the blank and positive from the stack with no layer, so the calculation doesn't show which way it moves a threshold.", "threshold_shift_of_all_cells_V": {"mean": -0.254, "standard_error": 0.078, "cells": 127, "mean_from_the_stack_with_no_layer": 0.014}, "r2SCAN": {"vacuum_step_hafnia_less_silica_eV": -1.441, "slab_gap_eV": 4.248, "highest_filled_state_shares": {"O": 0.95, "Si": 0.0, "Hf": 0.04, "Tb": 0.0, "Sc": 0.0}, "lowest_empty_state_shares": {"O": 0.48, "Si": 0.01, "Hf": 0.43, "Tb": 0.07, "Sc": 0.02}, "threshold_shift_V": -0.203, "largest_force_left_eV_per_angstrom": 1.612, "dopants": {"Sc": {"effective_coordination_number": 4.76, "oxygen_bond_angstrom": 2.077, "share_of_its_oxygens_on_Si": 0.67, "share_of_its_oxygens_on_Hf": 0.11}, "Tb": {"effective_coordination_number": 5.17, "oxygen_bond_angstrom": 2.271, "share_of_its_oxygens_on_Si": 0.39, "share_of_its_oxygens_on_Hf": 0.57}}, "Si_O_Si_bridges": 42, "oxygens_on_one_Si": 12, "O_O_bonds": 0}, "structure_from_the_learned_potentials": {"cell_angstrom": [10.5, 10.5, 29.0], "elements": "O Si Si O O Si Si O O Si O O Si O O O O O Si O O O O O O O O O Si O O Si O O O Si Si O O O Si O O O Si O O Si O O Si Si Si O Si O O O O Si O O Si Si Si O Si Si O O O O O O Hf O Hf Hf O O O O Hf Hf O Hf O O O O O O Hf Hf O O Hf Hf O O Hf O O Hf Hf O O O O Hf Hf O O Hf O O Hf O O O O O Hf O O Hf O Hf O Hf O O O O Hf O O O Hf O O O O Hf Tb O O O O O O Tb Sc O O O Tb Tb Tb O Sc O O Tb", "tags": "01110100000101101000111101010101000000001111011110100011100101011101100111221122212122111222121122112212222111121121112212121211122222121122112111111111111111111111", "positions_angstrom": [[0.079, 10.281, 7.834], [7.1, 1.55, 13.464], [7.469, 5.673, 11.155], [1.289, 3.802, 10.007], [1.404, 2.57, 7.63], [7.19, 3.366, 9.286], [5.028, 10.358, 7.198], [2.867, 2.865, 5.52], [10.083, 4.404, 7.853], [9.795, 4.608, 6.242], [2.537, 8.238, 8.602], [6.283, 5.162, 12.154], [1.362, 2.436, 6.008], [8.977, 8.941, 11.987], [4.431, 0.744, 10.985], [9.0, 10.304, 5.675], [7.423, 7.239, 10.677], [5.268, 10.115, 8.777], [1.043, 3.939, 8.43], [8.203, 4.44, 5.891], [8.668, 9.134, 9.318], [6.207, 8.103, 13.076], [1.617, 1.335, 16.935], [10.476, 2.376, 12.138], [4.459, 1.349, 6.894], [10.174, 1.128, 14.468], [0.972, 0.906, 5.618], [4.534, 8.641, 10.984], [0.024, 10.211, 6.196], [0.537, 7.69, 12.943], [4.045, 9.175, 6.665], [4.999, 2.242, 11.288], [6.815, 3.069, 7.674], [0.403, 8.743, 5.675], [2.076, 5.134, 8.035], [9.358, 0.05, 8.886], [3.682, 5.298, 8.257], [0.218, 3.483, 5.482], [10.279, 6.094, 5.792], [7.656, 1.917, 5.555], [2.141, 5.089, 10.608], [0.733, 10.318, 12.477], [7.459, 2.574, 14.627], [3.947, 3.347, 11.626], [0.621, 7.326, 6.415], [3.644, 5.339, 9.906], [8.603, 2.914, 10.016], [5.218, 9.961, 10.366], [6.764, 9.876, 10.888], [2.228, 7.192, 6.204], [0.677, 1.296, 13.214], [4.264, 2.882, 6.366], [7.805, 0.562, 6.42], [8.265, 0.832, 7.965], [9.247, 1.963, 11.159], [6.055, 2.553, 10.117], [7.207, 4.937, 9.689], [6.435, 10.212, 6.416], [4.238, 3.925, 7.623], [0.175, 8.917, 11.942], [4.31, 6.599, 7.503], [0.625, 8.783, 10.388], [3.308, 7.849, 7.213], [4.695, 8.24, 12.573], [1.152, 7.712, 9.289], [9.812, 0.759, 10.237], [7.058, 3.302, 6.103], [7.923, 8.754, 10.695], [1.249, 6.398, 10.219], [5.545, 3.432, 5.486], [0.199, 7.421, 8.0], [8.778, 5.423, 12.122], [9.617, 7.523, 19.759], [4.616, 5.693, 17.823], [4.151, 3.948, 21.993], [0.269, 3.951, 23.467], [5.471, 9.055, 19.35], [3.178, 7.174, 18.022], [5.566, 5.703, 21.51], [3.037, 5.698, 21.705], [2.711, 0.447, 23.515], [3.832, 9.149, 18.137], [6.814, 2.197, 23.093], [0.44, 5.812, 19.268], [8.288, 5.698, 21.705], [6.815, 9.196, 23.093], [1.83, 0.48, 19.354], [4.77, 0.486, 19.751], [7.126, 4.809, 16.607], [7.96, 7.446, 23.517], [5.52, 3.951, 23.465], [5.564, 2.201, 21.508], [5.621, 6.177, 16.093], [1.566, 9.196, 23.094], [7.272, 7.356, 15.708], [9.514, 3.84, 19.843], [1.565, 5.697, 23.095], [4.152, 7.448, 21.994], [6.704, 0.179, 14.251], [9.761, 0.457, 19.884], [1.565, 2.197, 23.093], [0.27, 0.451, 23.466], [5.635, 1.97, 12.827], [9.402, 3.948, 21.993], [9.402, 7.45, 21.993], [0.269, 7.452, 23.469], [0.315, 2.202, 21.509], [9.802, 2.557, 17.506], [4.095, 2.39, 18.04], [0.186, 0.151, 16.155], [5.718, 5.663, 19.501], [3.038, 9.197, 21.705], [2.097, 5.005, 12.198], [8.308, 3.85, 17.976], [7.961, 0.447, 23.516], [5.274, 5.032, 14.566], [6.821, 0.577, 16.507], [4.435, 4.045, 19.977], [2.71, 7.445, 23.518], [3.037, 2.2, 21.704], [6.753, 7.337, 18.951], [8.287, 9.198, 21.705], [3.273, 0.673, 17.856], [2.711, 3.947, 23.518], [1.358, 3.975, 18.903], [9.401, 0.449, 21.992], [6.983, 2.058, 17.821], [5.513, 2.448, 19.352], [4.785, 0.543, 16.196], [4.15, 0.449, 21.992], [5.519, 0.452, 23.466], [0.316, 5.702, 21.511], [8.287, 2.199, 21.703], [5.519, 7.451, 23.468], [0.587, 9.338, 19.502], [0.316, 9.201, 21.509], [1.706, 7.568, 19.464], [1.579, 6.148, 17.458], [6.816, 5.697, 23.094], [5.566, 9.201, 21.51], [4.362, 7.336, 19.873], [6.912, 4.068, 19.411], [7.961, 3.947, 23.518], [0.383, 2.264, 19.257], [8.454, 8.019, 17.706], [6.769, 9.708, 17.956], [3.934, 7.378, 16.072], [1.497, 9.508, 15.374], [1.608, 5.723, 14.695], [10.372, 9.214, 17.661], [8.089, 1.466, 12.198], [0.701, 4.539, 16.295], [0.329, 5.57, 13.167], [9.566, 5.528, 17.729], [3.823, 6.915, 12.839], [9.706, 4.798, 14.682], [3.976, 0.787, 14.163], [2.4, 7.758, 14.504], [7.628, 4.677, 14.183], [2.147, 1.725, 13.68], [4.32, 4.988, 12.762], [8.527, 9.952, 16.006], [3.85, 9.322, 13.465], [7.858, 8.798, 14.154]]}, "structure_after_r2SCAN": {"cell_angstrom": [10.5, 10.5, 29.0], "elements": "O Si Si O O Si Si O O Si O O Si O O O O O Si O O O O O O O O O Si O O Si O O O Si Si O O O Si O O O Si O O Si O O Si Si Si O Si O O O O Si O O Si Si Si O Si Si O O O O O O Hf O Hf Hf O O O O Hf Hf O Hf O O O O O O Hf Hf O O Hf Hf O O Hf O O Hf Hf O O O O Hf Hf O O Hf O O Hf O O O O O Hf O O Hf O Hf O Hf O O O O Hf O O O Hf O O O O Hf Tb O O O O O O Tb Sc O O O Tb Tb Tb O Sc O O Tb", "tags": "01110100000101101000111101010101000000001111011110100011100101011101100111221122212122111222121122112212222111121121112212121211122222121122112111111111111111111111", "positions_angstrom": [[0.079, 10.281, 7.834], [7.042, 1.66, 13.367], [7.42, 5.738, 11.113], [1.302, 3.829, 9.998], [1.404, 2.57, 7.63], [7.185, 3.444, 9.249], [5.028, 10.358, 7.198], [2.867, 2.865, 5.52], [10.083, 4.404, 7.853], [9.795, 4.608, 6.242], [2.537, 8.238, 8.602], [6.23, 5.268, 12.113], [1.362, 2.436, 6.008], [8.983, 9.016, 11.953], [4.511, 0.842, 11.017], [9.0, 10.304, 5.675], [7.356, 7.327, 10.724], [5.268, 10.115, 8.777], [1.043, 3.939, 8.43], [8.203, 4.44, 5.891], [8.677, 9.12, 9.283], [6.04, 8.014, 13.52], [2.231, 0.829, 16.042], [10.516, 2.51, 11.932], [4.459, 1.349, 6.894], [10.341, 1.502, 14.303], [0.972, 0.906, 5.618], [4.672, 8.74, 11.125], [0.024, 10.211, 6.196], [0.582, 7.69, 12.672], [4.045, 9.175, 6.665], [4.989, 2.384, 11.254], [6.815, 3.069, 7.674], [0.403, 8.743, 5.675], [2.076, 5.134, 8.035], [9.358, 0.05, 8.886], [3.682, 5.298, 8.257], [0.218, 3.483, 5.482], [10.279, 6.094, 5.792], [7.656, 1.917, 5.555], [2.139, 5.125, 10.592], [0.717, 10.432, 12.398], [7.426, 2.568, 14.661], [3.939, 3.511, 11.484], [0.621, 7.326, 6.415], [3.633, 5.434, 9.889], [8.626, 3.014, 9.902], [5.268, 10.047, 10.389], [6.831, 9.98, 10.858], [2.228, 7.192, 6.204], [0.78, 1.487, 12.989], [4.264, 2.882, 6.366], [7.805, 0.562, 6.42], [8.265, 0.832, 7.965], [9.23, 2.086, 11.068], [6.088, 2.622, 10.103], [7.161, 5.019, 9.642], [6.435, 10.212, 6.416], [4.238, 3.925, 7.623], [0.172, 9.022, 11.854], [4.31, 6.599, 7.503], [0.619, 8.888, 10.296], [3.308, 7.849, 7.213], [4.654, 8.337, 12.723], [1.146, 7.738, 9.278], [9.723, 0.8, 10.232], [7.058, 3.302, 6.103], [7.935, 8.812, 10.673], [1.228, 6.429, 10.205], [5.545, 3.432, 5.486], [0.199, 7.421, 8.0], [8.748, 5.437, 12.021], [9.669, 8.295, 19.747], [4.785, 6.493, 17.674], [4.161, 4.73, 21.934], [0.28, 4.733, 23.409], [5.547, 9.786, 19.317], [3.246, 7.864, 17.869], [5.577, 6.485, 21.452], [3.047, 6.48, 21.646], [2.721, 1.229, 23.457], [3.994, 9.794, 17.976], [6.825, 2.979, 23.035], [0.478, 6.675, 19.19], [8.298, 6.481, 21.647], [6.826, 9.979, 23.035], [1.779, 1.324, 18.921], [4.762, 1.228, 19.655], [7.158, 5.307, 16.347], [7.97, 8.229, 23.459], [5.53, 4.733, 23.407], [5.574, 2.983, 21.449], [5.58, 6.769, 15.806], [1.576, 9.978, 23.036], [7.205, 7.966, 15.964], [9.439, 4.536, 19.8], [1.576, 6.479, 23.037], [4.163, 8.23, 21.936], [6.562, 0.233, 13.897], [9.8, 1.26, 19.853], [1.576, 2.979, 23.035], [0.28, 1.233, 23.408], [5.623, 2.288, 12.82], [9.413, 4.73, 21.935], [9.412, 8.232, 21.935], [0.279, 8.235, 23.411], [0.325, 2.984, 21.451], [9.946, 3.382, 17.419], [4.114, 3.049, 17.822], [0.121, 0.282, 15.837], [5.729, 6.438, 19.449], [3.048, 9.979, 21.647], [2.062, 5.059, 12.18], [8.274, 4.548, 17.848], [7.971, 1.229, 23.458], [5.21, 5.282, 14.529], [6.981, 1.257, 16.504], [4.427, 4.806, 19.882], [2.721, 8.227, 23.459], [3.047, 2.982, 21.646], [6.818, 8.098, 19.143], [8.298, 9.981, 21.647], [3.404, 1.214, 17.634], [2.722, 4.729, 23.46], [1.341, 4.831, 18.923], [9.412, 1.231, 21.934], [7.076, 2.752, 17.813], [5.45, 3.204, 19.217], [5.062, 1.105, 16.144], [4.161, 1.231, 21.934], [5.529, 1.234, 23.408], [0.327, 6.485, 21.452], [8.298, 2.981, 21.645], [5.529, 8.233, 23.41], [0.594, 10.171, 19.411], [0.326, 9.983, 21.451], [1.739, 8.408, 19.292], [1.576, 6.905, 17.334], [6.826, 6.479, 23.036], [5.576, 9.983, 21.452], [4.362, 8.068, 19.789], [6.882, 4.85, 19.236], [7.972, 4.729, 23.459], [0.337, 3.123, 19.267], [8.435, 8.638, 17.75], [6.929, 10.42, 18.035], [3.847, 7.909, 15.904], [0.332, 9.082, 14.974], [1.576, 5.856, 14.578], [10.278, 9.947, 17.661], [8.097, 1.715, 12.169], [0.58, 5.192, 16.331], [0.236, 5.652, 13.04], [9.502, 6.308, 17.726], [3.708, 7.038, 12.818], [9.576, 5.208, 14.641], [3.958, 0.966, 14.189], [2.172, 7.896, 14.38], [7.51, 4.764, 14.136], [2.276, 1.898, 13.299], [4.253, 5.108, 12.737], [8.507, 10.49, 15.835], [3.751, 9.466, 13.505], [7.893, 9.042, 14.188]]}, "notes_on_the_results": {"known_limit": "Where our DFT code holds a lanthanide's 4f shell in the core, it uses pslibrary's PAW files with an added f projector. That projector was set by agreement with VASP, so a repeat in VASP isn't wholly independent. "}, "run_times": ["melt and quench of 2 cells with the learned potential PET-MAD, 64 runs (164 atoms): 1,965 to 4,419 s each on 4 vCPUs (AMD EPYC, Intel Xeon).", "r²SCAN relaxation in our DFT code, 128 runs (164 atoms): 109 to 863 s each on 16 vCPUs (AMD EPYC, Intel Xeon).", "HSE06 single point in our DFT code, 4 runs (164 atoms): 542 to 845 s each on 16 vCPUs (AMD EPYC, Intel Xeon)."]}